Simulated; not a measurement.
{"formula": "BaGa4Se7", "space_group": "Pc", "property": "relaxed structure and ground state", "method": {"name": "MS2", "program": "VASP 6.6.1", "in_general": "The crystal is relaxed with density functional theory in VASP, a plane-wave PAW code, using MS2, a meta-GGA functional, with spin. DFT starts from a learned potential's guess (PET-MAD or PET-OMat) where that lies near the starting structure, and from the starting structure too where the guess goes far. A few collinear magnetic orders are tried wherever a moment survives, and the relaxation keeps the starting symmetry unless such an order lowers it. All this is at 0 K, for perfectly ordered crystals, without zero-point energy, spin–orbit coupling, a Hubbard U or long-range dispersion forces. VASP gives the energies, forces and stresses, and our own optimiser moves the atoms and the cell, with the stress corrected for the finite cutoff. In our tests, runs on one structure settled in states up to 0.17 eV per atom apart, and volumes were up to 8% too small."}, "values": {"volume_Å3_per_atom": 26.75, "density_g_per_cm3": 5.01, "formation_energy_eV_per_atom": -0.917, "band_gap_eV": 2.03, "least_direct_gap_eV": 2.03, "magnetic_order": "none"}, "structure": {"cell": {"a": 7.676, "b": 6.567, "c": 14.853, "beta": 120.95}, "sites": [["Ba", "2a", 0, 0.1404, 0], ["Ga", "2a", 0.0773, 0.3509, 0.3217], ["Ga", "2a", 0.3312, 0.1288, 0.8252], ["Ga", "2a", 0.5565, 0.343, 0.305], ["Ga", "2a", 0.5701, 0.4818, 0.0466], ["Se", "2a", 0.2406, 0.4079, 0.5053], ["Se", "2a", 0.2385, 0.4709, 0.7402], ["Se", "2a", 0.4613, 0.0182, 0.2238], ["Se", "2a", 0.5694, 0.1274, 0.0093], ["Se", "2a", 0.7484, 0.4701, 0.7403], ["Se", "2a", 0.7829, 0.362, 0.49], ["Se", "2a", 1.002, -0.0028, 0.7745]], "relaxed_in": "MS2", "starting_structure": "a measured one from the Crystallography Open Database", "before_relaxation": {"space_group": "Pc", "cell": {"a": 7.625, "b": 6.511, "c": 14.702, "beta": 121.24}, "sites": [["Ba", "2a", 0, 0.1465, 0], ["Ga", "2a", 0.0712, 0.3417, 0.3184], ["Ga", "2a", 0.3265, 0.1368, 0.8212], ["Ga", "2a", 0.5567, 0.3341, 0.3055], ["Ga", "2a", 0.5639, 0.4928, 0.0464], ["Se", "2a", 0.2354, 0.3901, 0.5042], ["Se", "2a", 0.2345, 0.4822, 0.7367], ["Se", "2a", 0.4666, 0.008, 0.2231], ["Se", "2a", 0.558, 0.1367, 0.0075], ["Se", "2a", 0.747, 0.4693, 0.7423], ["Se", "2a", 0.7815, 0.3494, 0.4932], ["Se", "2a", 0.9936, 0.0052, 0.7657]]}}, "measured": ["Measured at 93 K: a = 7.625 Å, b = 6.511 Å, c = 14.702 Å and β = 121.24° (Yao et al., Inorganic Chemistry, 2010; COD 4316718). The relaxed volume is 2.9% larger. In the measured cell, the relaxed fractional coordinates put every atom within 0.12 Å of its measured place."], "notes_on_the_results": {"notes": ["Relaxed BaGa₄Se₇: space group Pc, 24 atoms in the primitive cell, 26.75 Å³ per atom, 5.01 g/cm³", "Neighbours: Ba has 12 Se at 3.38 to 4.30 Å [BaSe₁₂ anticuboctahedron; 1 more Se at 5.05 Å]. Ga1, Ga2, Ga3 and Ga4 have 4 Se at 2.37 to 2.49 Å [GaSe₄ tetrahedron, angles 98 to 127°]. Se1, Se3 and Se7 have 2 Ga at 2.37 to 2.40 Å (99 to 102° apart) and 2 Ba (1 at 3.47 to 3.49 and 1 at 4.03 to 4.19 Å). Se2 and Se5 have 3 Ga at 2.43 to 2.49 Å and 1 Ba at 3.95 to 3.98 Å. Se4 has 2 Ga at 2.38 and 2.39 Å (100° apart) and 1 Ba at 3.38 Å. Se6 has 2 Ga at 2.38 and 2.42 Å (102° apart) and 2 Ba at 3.64 and 3.66 Å. The shortest Ga–Ga distance is 3.64 Å.", "Formation energy: −0.917 eV per atom, from bcc Ba (space group Im-3m), α-Ga (space group Cmce) and trigonal Se (space group P3_121).", "Magnetism: no moments survive from a start with parallel spins.", "Band gap (MS2): 2.03 eV, direct, at Γ."]}, "run_times": {"this_calculation": ["The learned potential PET-MAD, first guess at the structure, which DFT may not use (24 atoms): 13 s on 4 vCPUs (AMD EPYC).", "VASP, MS2 single point, 2 runs (24 atoms): 6.7 min (8 k-points, spin-polarised, light settings) and 10 min (36 k-points) on 16 vCPUs (AMD EPYC).", "The learned potential PET-OMat, finite-difference Hessian to precondition DFT's relaxation (24 atoms): 15 s on 4 vCPUs (AMD EPYC).", "VASP, MS2 relaxation (24 atoms, 8 k-points, 4 steps): 17 min on 16 vCPUs (AMD EPYC).", "VASP, MS2 single point with band energies (24 atoms, 18 k-points, bands at 71 k-points): 34 min on 16 vCPUs (AMD EPYC).", "Together these used 18 vCPU-hours."]}}